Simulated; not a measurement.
{"formula": "CsSmSiS4", "space_group": "P2_12_12_1", "property": "point defect", "of": {"defect": "Mg on Sm's site"}, "method": {"name": "HSE06 supercell at one k-point, with the atoms held where r²SCAN+rVV10 left them after a search in PBEsol, and corrected for its size", "program": "VASP 6.6.1, with our DFT code for the band gap and the permittivities, and pydefect 0.10.1 for the correction"}, "notes": ["Charges from +1 to −1 were calculated, in a supercell of 112 atoms whose images lie 13.4 Å apart. There, at one mean-value k-point, away from Γ, VASP relaxed ten defect structures with PBEsol, and then, with r²SCAN+rVV10, the best at each charge that the defect held. A relaxation stops, often at its first step in the second functional, once it is predicted to gain under 4 meV more in the first or 8 meV in the second, and that gain is counted. One that runs out of steps may have up to 50 meV left. The size correction (after Kumagai and Oba) uses a static permittivity of 6.3 to 11.0 by axis.", "This Mg has no valence electron left to give once the defect's charge is −1, so at +1 the further holes are on the host's atoms. Only the nearest neighbours are listed, so longer bonds may be left out.", "The remaining notes are on the crystal's structure and ground state.", "Sm is calculated as trivalent, with its 4f electrons held in the core, so their moment and levels are left out. Its PAW file is pslibrary's, regenerated with an added f projector that was set by agreement with VASP.", "Sm's empty 4f level may really lie below the conduction band, and narrow the gap.", "The gap in r²SCAN+rVV10 is usually too narrow, unless a real 4f level lies inside it."], "caution": "Some of these results are doubtful; see the notes after them.", "structure": {"cell": {"a": 6.378, "b": 6.708, "c": 17.629}, "sites": [["Cs", "4a", -0.0032, 0.0098, 0.0325], ["Sm", "4a", 0.2069, 0.5164, 0.728], ["Si", "4a", 0.2109, 0.0182, 0.3353], ["S", "4a", 0.0517, 0.5147, 0.0933], ["S", "4a", 0.0698, 0.7489, 0.8564], ["S", "4a", 0.1061, 0.246, 0.8482], ["S", "4a", 0.1181, 0.0651, 0.221]], "relaxed_in": "r²SCAN+rVV10", "starting_structure": "a measured one from the Crystallography Open Database"}, "values": {"host_band_gap_eV": 3.82, "stable_charges": [1, -1], "transition_levels": [{"charges": "+1/-1", "above_valence_band_eV": 1.23, "below_conduction_band_eV": 2.59}]}, "ground_state": {"method": "r²SCAN+rVV10", "program": "our DFT code", "energy_above_hull_meV_per_atom": 0, "magnetic_order_without_4f_moments": "none"}, "notes_on_the_results": {"notes": ["VASP then ran HSE06 on three of the defect's structures and on the perfect cell, with the atoms held. Those are the states that were stable in r²SCAN or might become so, and the hybrid hasn't tested any other charge. The valence-band top is the perfect cell's highest level, moved by r²SCAN's step from its k-point to the true top, and the gap of 3.8 eV is HSE06's by our DFT code. The 4f electrons of Sm are held in the core, so any band edge, level or trapping that they would bring is left out.", "As the Fermi level rises through the gap, the defect's charge goes from +1 to −1. (+1/−1) lies 1.23 eV above the valence-band top and 2.59 eV below the conduction-band bottom. It takes more than one electron at once (negative U), and there the charge 0 lies 0.29 eV higher.", "Counting from the valence-band top, the study from r²SCAN+rVV10's energies, in the same gap, has (+1/−1) at 1.14 eV.", "At a charge of −1, it has 6 S at 2.64 to 2.93 Å and 1 Si at 3.22 Å, where Sm had 7 S at 2.83 to 3.02 Å and 2 Si at 3.36 to 3.41 Å (of which 1 Si is now 3.57 Å away and 1 S is now 3.62 Å away), and lies 0.3 Å off the site. At a charge of +1, it has 5 S at 2.52 to 2.58 Å and 1 Si at 3.06 Å, where Sm had 7 S at 2.83 to 3.02 Å and 2 Si at 3.36 to 3.41 Å (of which 1 Si is now 3.64 Å away and 3 S are now 3.48 to 5.13 Å away), and lies 1.4 Å off the site, and 2 S atoms have moved 0.9 to 1.0 Å off their sites, and two S have formed a bond of 2.11 Å.", "HSE06 often makes so wide a gap too narrow, by a few tenths of an eV or, in the widest, by over 2 eV, so levels may lie further from one edge or both than is given, and one just inside the true gap may be missed."], "on_the_method": {"known_error": "Only two deep acceptors' levels were checked, which were 0.06 and 0.13 eV deeper than measured."}}, "run_times": {"this_property": ["Our DFT code, r²SCAN single point, 2 runs (28 atoms): 24 s (12 k-points) and 89 s (60 k-points) on 4 vCPUs (Intel Xeon).", "Our DFT code, r²SCAN single point with band energies, 3 runs (28 atoms): from 26 s (12 k-points, bands at 13 k-points) to 70 s (36 k-points, bands at 4 k-points) on 4 vCPUs, summing to 2.3 min.", "Our DFT code, HSE06 single point with band energies (28 atoms, 8 k-points, bands at 2 k-points): 3.4 min on 32 vCPUs (Intel Xeon).", "Our DFT code, r²SCAN DFPT Γ-point phonons, permittivity and Born charges with their ground state (28 atoms, 12 k-points, 72-point k-mesh for the field's response in a reduced basis): 9.1 min on 16 vCPUs (AMD EPYC).", "pydefect, finite-size charge corrections, 11 runs: 2 to 3 s each on 4 vCPUs, summing to 27 s.", "Its runs, timed or not, include those on the perfect crystal, and the semilocal search for the defect's structures."]}}